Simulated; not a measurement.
{"property": "core-level binding energies and their shifts (XPS)", "surface": "α-cristobalite SiO₂(101) with 4.9 single silanols per nm²", "species": "Hf(OEt)4 (tetraethoxohafnium), after a reaction on the surface. It has become C8H21HfO4 (with H from the slab, bonded to the surface's O). Within the slab 1 O–H bond opened.", "structure_from": "r²SCAN+rVV10 in our DFT code relaxed it, after a search with a learned potential. That search was for the whole adsorbate and met this product on the way, so other products may lie lower, and the barrier to it wasn't calculated. In that functional it lies at -2.26 eV from the clean slab and the free adsorbate.", "series": ["Core levels of the products of the adsorption of compounds of Hf on α-cristobalite SiO₂(101) with 4.9 single silanols per nm², changing the ligands", "Core levels of the products of the adsorption of the compounds M(OEt)4 on α-cristobalite SiO₂(101) with 4.9 single silanols per nm², changing the central atom M", "Core levels of the products of the adsorption of Hf(OEt)4 on hydroxylated crystalline oxides, changing the oxide", "Core levels of the products of the adsorption of Hf(OEt)4 on the metals, nitrides and oxides that meet in selective deposition, changing the surface"], "slab": "The slab was cut from the bulk crystal, with two sheets of tetrahedra. Its lowest layers are held at the bulk's places, and their cut bonds are capped with H. Its top was annealed with the learned potential PET-MAD-S 1.6, and r²SCAN+rVV10 then chose among several forms. Here its cell has 68 O, 32 Si, 36 H, Hf and 8 C in all, on 1.63 nm², which makes 0.61 of the added species per nm².", "definition": "A binding energy is the energy that takes one electron out of that atom's core shell, with the other electrons relaxed and the nuclei held, as in the main line of an X-ray photoelectron spectrum (XPS). It counts from the clean face's vacuum level, with the substrate's own lines held where they are on the clean face, as spectra are aligned in practice. A measured spectrum counts from the sample's Fermi level, and so lies several eV lower, so it's the distances between the lines here, the substrate's included, that compare with one. A shift is this line less the other, so that a positive one is a higher binding energy. Its initial-state part is the change in the depth of the shell's Kohn–Sham level without a hole, and its final-state part is the rest, which is negative where the hole is better screened. Satellites, multiplets and vibrations are left out.", "method": "Plane-wave PAW DFT in VASP 6.6.1, in r²SCAN, HSE06 and PBEsol, all on that one structure, with a cutoff of 450 eV, real-space projectors, Gaussian smearing of 0.05 eV, the Γ point, and the Coulomb kernel cut off across the vacuum. The PAW files are O, Si_GW, H, Hf_sv_GW and C. Each energy is the difference of two self-consistent total energies, with and without the hole (ΔSCF). The hole is spherical and has no spin, and the rest of the core is frozen. The runs have no spin. The electron leaves the slab. Our own classical correction turns the thin slab, with a hole in every cell, into a thick solid with one hole. It treats the hole as a charge in a layered dielectric (after Komsa and Pasquarello, Phys. Rev. Lett. 110, 095505, 2013), whose permittivity is the slab's own answer to a field in r²SCAN. With a hole the bands' fillings are held, with few or no empty bands, so VASP's warnings of too few bands and of their order are expected. The energy is minimised until a step gains under 3 meV, or for at most 16 steps (twice, if those still gain over 30), in PBEsol from the ground state's orbitals, and then in each other functional from the last one's. That aims at the state which grows out of the ground state, though where the hole pulls an empty level down, electrons can drift into it. Charges are Bader's, from critic2, and count the hole's own. They're only a rough guide to a shift, since a hole makes its atom's basin swell, and the border between two atoms of one element moves easily. So a species' gain of Bader electrons overstates what the hole draws from the slab, most of all where its atom is bonded to the surface. A bond here is a distance within about 0.4 Å of the sum of two covalent radii.", "scale": "The calculation gives only differences, so each functional is made to match one measured line of each element, which no shift depends on: Hf 4f7/2 at 14.2 eV from the Fermi level in hafnium (as given by the X-Ray Data Booklet), with HSE06 made to match r²SCAN on HfCl4 gas instead; O 1s at 539.9 eV in H2O gas (as given by Ozaki et al., 2016); C 1s at 290.84 eV in CH4 gas (as given by Wang and Chong, 2025); Si 2p3/2 at 107.1 eV in SiH4 gas (our estimate from the 107.3 eV that Ozaki et al., 2016 give for Si 2p, which we take for the doublet's centre). ", "known_errors": "Our lab check was on OH, water and small molecules on oxides, half of them on TiO₂. r²SCAN missed 14 measured shifts between two lines of one element in one sample by 0.30 eV on average, or 11% of their mean size (HSE06 by 0.31 eV and PBEsol by 0.29 eV), and by 1.1 at most, and had the right sign in 14 of the 14 of 0.2 eV or more. It missed 4 distances between lines of unlike elements by 0.34 eV on average, or 0.16% (HSE06 by 0.26 eV and PBEsol by 0.53 eV), and by 0.5 at most. That met our own marks. It had no case like this one, with such a species on this sort of substrate, so these values' errors may be larger. A transition metal's own line in a compound is less sure: r²SCAN missed 6 measured shifts of Ti, Cr, Fe and Co between gases by 0.45 eV on average, or 18% (HSE06 by 0.30 eV). The scale of Hf is set in a metallic crystal, and carries over to other materials less well. On such scales r²SCAN's binding energies of gases were off from measurements by -0.1 to +0.1 eV for Sn, -1.2 to -0.3 eV for Ti, -1.1 to -0.3 eV for Cr, +0.3 to +0.4 eV for Fe and +0.2 to +0.9 eV for Co (at most 0.3%), and no other element was tested. A distance between such a line and another element's has that error too, and shifts between like compounds should be surer. On the molecules by which we chose the PAW files, r²SCAN's shifts differed on average from those of all-electron PySCF, whose whole core relaxes, by 0.04 eV for Hf (2%; 3 molecules; 0.25 eV in the final-state part alone), 0.03 eV for O (2%; 8 molecules; 0.05 eV in the final-state part alone), 0.05 eV for C (1%; 10 molecules; 0.03 eV in the final-state part alone) and 0.18 eV for Si (7%; 6 molecules; 0.11 eV in the final-state part alone). In tests on a few insulators and semiconductors, a line moved by 0.03 eV on average and 0.16 at most with the holes twice as far apart, at the same coverage (21 holes, in PBEsol); by 0.03 eV on average and 0.10 at most with a thicker slab (9 holes, in PBEsol); by 0.01 eV on average and 0.08 at most with a finer k-mesh (15 holes, in PBEsol); by 0.03 eV on average and 0.13 at most with a cutoff of 600 eV and exact projectors (9 holes, in r²SCAN). Between our thin slabs of one compound, the distance of the substrate's own lines from each other varies by up to about 0.4 eV (0.7 in SrTiO₃). No shift of a surface species from a free molecule was checked against measurements, and such a one also has the error of the face's vacuum level. The lines are for this coverage, and include the field of the species in the other cells. In three PBEsol tests outside metals, a quarter of the coverage moved a line by 0.14 to 0.37 eV, or 14 to 27% of the species' change to the vacuum level. A line also depends on its structure: bonds 0.02 Å shorter moved one molecule's Hf 4f by 0.22 eV.", "substrate": {"about": "Its own lines are of a hole on one atom near the clean slab's middle, which is only 4 Å under its outermost atoms, moved by their initial-state shifts to the mean of that element's atoms there.", "binding_energy_eV": {"Si 2p3/2": {"r²SCAN": 108.64, "HSE06": 108.69, "PBEsol": 108.4}, "O 1s": {"r²SCAN": 537.97, "HSE06": 537.95, "PBEsol": 537.94}}, "electronic_permittivity_in_the_slab's_middle_in_r²SCAN": 2.2, "change_of_the_vacuum_level_from_the_clean_face's_in_r²SCAN_eV": -0.29}, "lines": [{"line": "Hf 4f7/2", "atom": "Hf1", "which_is": "Hf in C8H21HfO4, bonded to 4 O, and to 2 O of the surface", "atoms_like_it_with_itself": 1, "bond_lengths_ang": {"O": [1.92, 1.95, 2.0, 2.27], "surface O": [2.06, 2.47]}, "height_over_the_clean_face's_outermost_heavy_atom_ang": 1.4, "binding_energy_eV": {"r²SCAN": 21.39, "HSE06": 21.42, "PBEsol": 21.02}, "shifts": [{"from": "free Hf(OEt)4's Hf bonded to 4 O", "eV": {"r²SCAN": 0.04, "HSE06": 0.05, "PBEsol": -0.01}, "initial-state_part_in_r²SCAN_eV": 0.68, "final-state_part_in_r²SCAN_eV": -0.64}], "in_r²SCAN": {"bader_charge_without_and_with_the_hole_e": [2.64, 2.8], "species'_gain_of_bader_electrons_with_the_hole": 0.21, "correction_for_the_hole's_images_already_included_eV": 2.22}}, {"line": "O 1s", "atom": "O2", "which_is": "O in C8H21HfO4, bonded to H, C and Hf", "atoms_like_it_with_itself": 1, "bond_lengths_ang": {"H": [0.97], "C": [1.45], "Hf": [2.27]}, "hydrogen_bonds": ["donated to O, 2.01 Å from the H"], "height_over_the_clean_face's_outermost_heavy_atom_ang": 1.0, "binding_energy_eV": {"r²SCAN": 538.83, "HSE06": 538.85, "PBEsol": 538.79}, "shifts": [{"from": "the substrate's own line", "eV": {"r²SCAN": 0.86, "HSE06": 0.9, "PBEsol": 0.85}, "initial-state_part_in_r²SCAN_eV": 0.75, "final-state_part_in_r²SCAN_eV": 0.11}, {"from": "free Hf(OEt)4's O bonded to C and Hf (the mean of 4 such atoms, at 536.63 eV in r²SCAN, which lie from 536.56 to 536.74)", "eV": {"r²SCAN": 2.2, "HSE06": 2.24, "PBEsol": 2.05}, "initial-state_part_in_r²SCAN_eV": 2.16, "final-state_part_in_r²SCAN_eV": 0.04}], "in_r²SCAN": {"bader_charge_without_and_with_the_hole_e": [-1.25, -0.81], "species'_gain_of_bader_electrons_with_the_hole": 0.08, "correction_for_the_hole's_images_already_included_eV": 2.19}}, {"line": "C 1s", "atom": "C3", "which_is": "C in C8H21HfO4, bonded to 2 H, O and C", "atoms_like_it_with_itself": 3, "bond_lengths_ang": {"H": [1.1, 1.1], "O": [1.42], "C": [1.51]}, "height_over_the_clean_face's_outermost_heavy_atom_ang": 1.3, "binding_energy_eV": {"r²SCAN": 291.35, "HSE06": 291.39, "PBEsol": 291.31}, "shifts": [{"from": "free Hf(OEt)4's C bonded to 2 H, O and C", "eV": {"r²SCAN": -0.5, "HSE06": -0.51, "PBEsol": -0.54}, "initial-state_part_in_r²SCAN_eV": 0.23, "final-state_part_in_r²SCAN_eV": -0.73}], "in_r²SCAN": {"bader_charge_without_and_with_the_hole_e": [0.53, -0.56], "species'_gain_of_bader_electrons_with_the_hole": 0.07, "range_of_the_like_atoms'_initial-state_shifts_from_this_one_eV": [-0.05, 0.19], "correction_for_the_hole's_images_already_included_eV": 2.2}}, {"line": "C 1s", "atom": "C4", "which_is": "C in C8H21HfO4, bonded to 2 H, O and C", "atoms_like_it_with_itself": 1, "bond_lengths_ang": {"H": [1.09, 1.09], "O": [1.45], "C": [1.51]}, "height_over_the_clean_face's_outermost_heavy_atom_ang": 1.9, "binding_energy_eV": {"r²SCAN": 292.14, "HSE06": 292.2, "PBEsol": 292.06}, "shifts": [{"from": "free Hf(OEt)4's C bonded to 2 H, O and C", "eV": {"r²SCAN": 0.28, "HSE06": 0.31, "PBEsol": 0.21}, "initial-state_part_in_r²SCAN_eV": 0.83, "final-state_part_in_r²SCAN_eV": -0.55}], "in_r²SCAN": {"bader_charge_without_and_with_the_hole_e": [0.45, -0.57], "species'_gain_of_bader_electrons_with_the_hole": 0.07, "correction_for_the_hole's_images_already_included_eV": 2.23}}, {"line": "O 1s", "atom": "O5", "which_is": "O in C8H21HfO4, bonded to C and Hf", "atoms_like_it_with_itself": 3, "bond_lengths_ang": {"C": [1.4], "Hf": [1.92]}, "height_over_the_clean_face's_outermost_heavy_atom_ang": 2.5, "binding_energy_eV": {"r²SCAN": 536.17, "HSE06": 536.14, "PBEsol": 536.28}, "shifts": [{"from": "the substrate's own line", "eV": {"r²SCAN": -1.8, "HSE06": -1.81, "PBEsol": -1.67}, "initial-state_part_in_r²SCAN_eV": -1.27, "final-state_part_in_r²SCAN_eV": -0.53}, {"from": "free Hf(OEt)4's O bonded to C and Hf (the mean of 4 such atoms, at 536.63 eV in r²SCAN, which lie from 536.56 to 536.74)", "eV": {"r²SCAN": -0.46, "HSE06": -0.47, "PBEsol": -0.47}, "initial-state_part_in_r²SCAN_eV": 0.14, "final-state_part_in_r²SCAN_eV": -0.6}], "in_r²SCAN": {"bader_charge_without_and_with_the_hole_e": [-1.22, -0.7], "species'_gain_of_bader_electrons_with_the_hole": 0.1, "range_of_the_like_atoms'_initial-state_shifts_from_this_one_eV": [-0.06, 0.23], "correction_for_the_hole's_images_already_included_eV": 2.27}}, {"line": "C 1s", "atom": "C6", "which_is": "C in C8H21HfO4, bonded to 3 H and C", "atoms_like_it_with_itself": 2, "bond_lengths_ang": {"H": [1.09, 1.09, 1.09], "C": [1.52]}, "height_over_the_clean_face's_outermost_heavy_atom_ang": 1.5, "binding_energy_eV": {"r²SCAN": 289.75, "HSE06": 289.77, "PBEsol": 289.73}, "shifts": [{"from": "free Hf(OEt)4's C bonded to 3 H and C", "eV": {"r²SCAN": -0.62, "HSE06": -0.63, "PBEsol": -0.66}, "initial-state_part_in_r²SCAN_eV": 0.11, "final-state_part_in_r²SCAN_eV": -0.73}], "in_r²SCAN": {"bader_charge_without_and_with_the_hole_e": [0.02, -1.1], "species'_gain_of_bader_electrons_with_the_hole": 0.04, "range_of_the_like_atoms'_initial-state_shifts_from_this_one_eV": [0.0, 0.1], "correction_for_the_hole's_images_already_included_eV": 2.22}}, {"line": "C 1s", "atom": "C7", "which_is": "C in C8H21HfO4, bonded to 3 H and C", "atoms_like_it_with_itself": 2, "bond_lengths_ang": {"H": [1.09, 1.09, 1.09], "C": [1.51]}, "height_over_the_clean_face's_outermost_heavy_atom_ang": 2.2, "binding_energy_eV": {"r²SCAN": 290.41, "HSE06": 290.44, "PBEsol": 290.37}, "shifts": [{"from": "free Hf(OEt)4's C bonded to 3 H and C", "eV": {"r²SCAN": 0.04, "HSE06": 0.05, "PBEsol": -0.02}, "initial-state_part_in_r²SCAN_eV": 0.59, "final-state_part_in_r²SCAN_eV": -0.55}], "in_r²SCAN": {"bader_charge_without_and_with_the_hole_e": [0.04, -1.12], "species'_gain_of_bader_electrons_with_the_hole": 0.06, "range_of_the_like_atoms'_initial-state_shifts_from_this_one_eV": [0.0, 0.08], "correction_for_the_hole's_images_already_included_eV": 2.26}}, {"line": "O 1s", "atom": "O8", "which_is": "surface O bonded to Si, and to Hf of the species", "atoms_like_it_with_itself": 1, "bond_lengths_ang": {"Si": [1.58], "species Hf": [2.06]}, "height_over_the_clean_face's_outermost_heavy_atom_ang": -0.3, "binding_energy_eV": {"r²SCAN": 535.94, "HSE06": 535.92, "PBEsol": 535.99}, "shifts": [{"from": "the substrate's own line", "eV": {"r²SCAN": -2.03, "HSE06": -2.03, "PBEsol": -1.95}, "initial-state_part_in_r²SCAN_eV": -1.45, "final-state_part_in_r²SCAN_eV": -0.58}], "in_r²SCAN": {"bader_charge_without_and_with_the_hole_e": [-1.51, -0.85], "correction_for_the_hole's_images_already_included_eV": 2.09}}, {"line": "O 1s", "atom": "O9", "which_is": "surface O bonded to H and Si, and to Hf of the species", "atoms_like_it_with_itself": 1, "bond_lengths_ang": {"H": [0.97], "Si": [1.65], "species Hf": [2.47]}, "height_over_the_clean_face's_outermost_heavy_atom_ang": 0.0, "binding_energy_eV": {"r²SCAN": 538.9, "HSE06": 538.9, "PBEsol": 538.79}, "shifts": [{"from": "the substrate's own line", "eV": {"r²SCAN": 0.93, "HSE06": 0.95, "PBEsol": 0.85}, "initial-state_part_in_r²SCAN_eV": 0.76, "final-state_part_in_r²SCAN_eV": 0.17}], "in_r²SCAN": {"bader_charge_without_and_with_the_hole_e": [-1.45, -0.86], "correction_for_the_hole's_images_already_included_eV": 2.1}}], "agreement_of_the_functionals": {"shifts_whose_sign_they_agree_on": 9, "shifts_whose_sign_they_disagree_on": 0, "other_shifts_within_0.1_eV_of_zero_in_one_or_more": 2, "their_mean_span": "0.08 eV, or 9% of the shifts' mean size"}, "clean_face's_top_atoms'_binding_energies_in_r²SCAN_eV": ["O bonded to H and Si, 0.3 Å deep: 538.52", "O bonded to 2 Si, 1.3 Å deep: 538.13", "O bonded to 2 Si, 1.9 Å deep: 538.04", "O bonded to 2 Si, 2.9 Å deep: 537.98"], "structure": {"about": "In Å, with z along the outward normal. The atoms with lines are numbered, and the rest of the species and the slab's nearest atoms follow.", "cell_ang": [[12.857, 0.0, 0.0], [-2.052, 12.692, 0.0], [0.0, 0.0, 23.0]], "atoms": ["Hf1 0.00 0.00 0.00", "O2 0.29 -2.20 -0.44", "C3 1.15 3.00 -0.10", "C4 0.27 -3.31 0.49", "O5 -1.56 -0.17 1.10", "C6 -3.75 -0.44 0.11", "C7 -1.14 -3.77 0.77", "O8 -1.00 -0.25 -1.78", "O9 2.03 0.04 -1.42", "H -0.01 -2.48 -1.32", "C 2.22 2.73 0.93", "O 0.17 1.98 -0.17", "H 2.91 3.58 0.98", "H 1.78 2.58 1.92", "H 2.79 1.84 0.68", "H 0.64 3.95 0.12", "H 1.61 3.13 -1.09", "H -1.62 -4.13 -0.14", "H -1.73 -2.95 1.18", "H -1.13 -4.59 1.49", "H 0.89 -4.11 0.07", "H 0.75 -2.93 1.39", "C 3.59 -1.35 1.12", "C 2.50 -0.80 2.03", "O 1.39 -0.37 1.31", "H 3.19 -2.14 0.48", "H 4.02 -0.55 0.49", "H 4.42 -1.77 1.70", "H 2.90 0.04 2.62", "H 2.21 -1.57 2.75", "C -2.94 -0.13 1.35", "H -3.54 0.29 -0.68", "H -3.51 -1.43 -0.28", "H -4.82 -0.41 0.33", "H -3.20 0.86 1.74", "H -3.17 -0.85 2.14", "H 2.65 -0.56 -0.99", "H -1.04 2.67 -0.89", "Si -1.34 -0.93 -3.16", "Si 2.41 0.70 -2.87", "O -0.55 -2.37 -3.25", "H 3.59 -3.54 -1.47", "O 1.11 1.56 -3.25", "O -1.74 3.21 -1.39", "O 2.66 -3.59 -1.73", "O -0.84 0.06 -4.36", "O 2.65 -0.46 -3.97", "O -1.72 -4.72 -2.76", "O 3.71 1.65 -2.75", "H -3.85 2.87 -1.45", "O -2.89 -1.35 -3.45", "O -4.25 0.82 -3.36", "Si -0.66 -3.92 -3.69", "O -0.05 4.82 -2.76", "O 0.81 -4.52 -3.40", "O -4.78 2.88 -1.75", "O 2.48 4.96 -3.44", "O -5.42 -1.52 -2.76", "O -3.32 -6.45 -1.44", "Si -0.10 1.50 -4.33"]}, "run_times": ["the ground state of a slab in VASP, in PBEsol and then r²SCAN and then HSE06, with its answer to a field (145 atoms): 1,502 s on 16 vCPUs (Intel Xeon).", "a core hole of a slab in VASP, in PBEsol and then r²SCAN and then HSE06, 9 runs (145 atoms): 822 to 1,291 s each on 16 vCPUs (AMD EPYC, Intel Xeon)."]}